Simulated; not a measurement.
{"formula": "Sc5Si3", "space_group": "P6_3/mcm", "property": "relaxed structure and ground state", "method": {"name": "BEEF-vdW", "program": "VASP 6.6.1", "in_general": "The crystal is relaxed with density functional theory in VASP, a plane-wave PAW code, using BEEF-vdW, a nonlocal van der Waals functional that was trained on molecules, solids and surfaces, with spin. DFT starts from a learned potential's guess (PET-MAD or PET-OMat) where that lies near the starting structure, and from the starting structure too where the guess goes far. A few collinear magnetic orders are tried wherever a moment survives, and the relaxation keeps the starting symmetry unless such an order lowers it. All this is at 0 K, for perfectly ordered crystals, without zero-point energy, spin–orbit coupling or a Hubbard U. VASP gives the energies, forces and stresses, and our own optimiser moves the atoms and the cell, with the stress corrected for the finite cutoff."}, "structure": {"cell": {"a": 7.879, "c": 5.802}, "sites": [["Sc", "4d", "1/3", "2/3", 0], ["Sc", "6g", 0.2417, 0, 0.25], ["Si", "6g", 0.6048, 0, 0.25]], "relaxed_in": "BEEF-vdW", "starting_structure": "a calculated one from the Materials Project", "before_relaxation": {"space_group": "P6_3/mcm", "cell": {"a": 7.895, "c": 5.845}, "sites": [["Sc", "4d", "1/3", "2/3", 0], ["Sc", "6g", 0.2415, 0, 0.25], ["Si", "6g", 0.6053, 0, 0.25]]}}, "values": {"volume_Å3_per_atom": 19.5, "density_g_per_cm3": 3.29, "formation_energy_eV_per_atom": -0.751, "band_gap_eV": 0.0, "magnetic_order": "none"}, "notes_on_the_results": {"notes": ["Relaxed Sc₅Si₃: space group P6_3/mcm, 16 atoms in the primitive cell, 19.50 Å³ per atom, 3.29 g/cm³", "Neighbours: Sc1 has 6 Si at 2.82 Å and 8 Sc (2 at 2.90 and 6 at 3.38 Å). Sc2 has 5 Si (2 at 2.72, 1 at 2.86 and 2 at 3.14 Å) and 10 Sc (2 at 3.30, 4 at 3.38 and 4 at 3.47 Å). Si has 9 Sc at 2.72 to 3.14 Å. The shortest Si–Si distance is 3.34 Å.", "Formation energy: −0.751 eV per atom, from hcp Sc (space group P6_3/mmc, ferromagnetic in BEEF-vdW, unlike the real metal) and Si (space group Fd-3m).", "Magnetism: no moments. No lower state came from starting with parallel spins.", "Band gap (BEEF-vdW): none, so it is a metal. The density of states at the Fermi level, averaged over about 0.1 eV, is 0.66 per eV per atom."]}, "run_times": {"this_calculation": ["VASP, BEEF-vdW single point, 4 runs (16 atoms): from 47 s (3×3×3 k-mesh, spin-polarised, light settings) to 3.3 min (175 k-points) on 32 vCPUs, summing to 7.5 min.", "The learned potential PET-OMat, finite-difference Hessian to precondition DFT's relaxation (16 atoms): 10 s on 4 vCPUs (AMD EPYC).", "VASP, BEEF-vdW relaxation (16 atoms, 80 k-points, 4 steps): 4.2 min on 32 vCPUs (AMD EPYC).", "VASP, BEEF-vdW single point with band energies (16 atoms, 175 k-points, bands at 64 k-points): 6.0 min on 32 vCPUs (AMD EPYC).", "Together these used 9.4 vCPU-hours."]}}